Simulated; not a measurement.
{"reaction": "[Sr(acac)2]2 → 2 Sr(acac)2", "what": "Splitting the dimer of bis(acetylacetonato)strontium, in the gas", "ligands": {"acac": "acetylacetonato"}, "about": "Each species is calculated as one uncharged molecule in vacuum, in its lowest form found, whatever its form in a real solid, liquid or vapour. Molecules are chosen to fill series, and some have never been made.", "series": ["Splitting the dimer of M(acac)2, in the gas", "Splitting the dimer of SrZ2, in the gas"], "method": {"program": "The DFT code, in Gaussian basis sets, with all electrons and scalar relativity (X2C).", "structures": "Shapes, conformers and spins were searched with the learned potential OrbMol-v2. The lowest few of each spin were then relaxed in PBE0-D3(BJ), which also gave the harmonic vibrations. That used x2c-TZVPPall on C and H, and the energies' basis on other atoms.", "energies": "Single points on those structures, each with a search for lower electronic states, in x2c-TZVPPall (quadruple zeta from K on) with added diffuse functions, and with no counterpoise correction. Open shells are unrestricted, and so is a singlet where that lowers it. Each species has the spin that is lowest in ωB97M-V, which is the main method. ωB97M(2) is a double hybrid.", "thermal_terms": "An ideal gas at 1 bar, of rigid rotors with PBE0-D3(BJ)'s unscaled harmonic vibrations. The entropy of modes under about 100 cm⁻¹ is damped by Grimme's formula. Only one conformer counts, so entropies and free energies of floppy molecules are rough. All the methods share these terms, and the spin–orbit shift.", "charges_and_bond_orders": "Intrinsic charges and spin populations come from the DFT code's own form of intrinsic atomic orbitals, and bond orders are Wiberg–Mayer indices in similar orbitals.", "spin_orbit_coupling": "Its shift is that of self-consistent two-component PBE0, in a triple-zeta basis with spin–orbit core potentials on heavy atoms. A light degenerate radical has its first-order lowering instead, and a free F, Cl or Br atom has its hydride's shift plus that lowering (an atom's from the DFT code's built-in PBE atom)."}, "check_against_measurements": "This reaction counts as unchecked, as the check had too few cases like it. On 20 measured enthalpies of splitting dimers (halides of Li, Na, K, Al, Ga, In, Sn and Fe, and Al2Me6), ωB97M-V is off by a mean of 5 kJ/mol (3.1%), and passes the marks that were set beforehand.", "check_of_the_search": "Of 139 random reactions that were searched again, with 2.5 times the effort and other random starts, 0 of 263 species and 2 of 32 saddles came out over 4 kJ/mol lower. The largest fall in a barrier was 41 kJ/mol (13%). The reaction enthalpies moved by a mean of 0.1 kJ/mol (0.04%). That leaves out 1 whose repeat hadn't ended.", "products_less_reactants": {"enthalpy_at_298_K_kJ_per_mol": {"ωB97M-V": 176.0, "PBE0-D3(BJ)": 168.0, "r²SCAN-D4": 169.6, "ωB97M(2)": 180.2}, "agreement": "The 4 values agree on its sign. They span 12 kJ/mol, or 7% of ωB97M-V's.", "its_parts_kJ_per_mol": {"ωB97M-V electronic energy": 181.8, "spin–orbit shift": 0.0, "PBE0-D3(BJ) zero-point energy": -3.7, "heating to 298 K": -2.1}, "PBE0-D3(BJ)_entropy_at_298_K_J_per_mol_K": 183, "ωB97M-V_Gibbs_energy_at_1_bar_kJ_per_mol": {"298 K": 122, "500 K": 82, "700 K": 43}, "D3(BJ)_dispersion's_part_of_PBE0's_value_kJ_per_mol": 35.3}, "ceilings_on_the_rate": {"method": "A rough ceiling, as no path was searched: the equilibrium constant, times the rate at which the two products would rejoin if every collision of hard spheres 5 Å across did so, and at most kT/h. A barrier to rejoining, a change of spin or the need to line up makes the real rate lower, perhaps by powers of ten. It's the forward rate alone, in the high-pressure limit, so a small molecule at a reactor's pressure can be far slower, and a surface far faster. The rates aren't checked against measurements, and an error of 10 kJ/mol changes one 8-fold at 300 °C. The methods share their entropies, whose error can be tenfold too, and isn't in the spread.", "200 °C": {"log10_of_the_rate_per_s": {"ωB97M-V": -0.4, "PBE0-D3(BJ)": 0.5, "r²SCAN-D4": 0.3, "ωB97M(2)": -0.9}, "spread_across_methods_in_powers_of_ten": 1.3, "in_ωB97M-V": {"set_by": "the products' parting", "ΔH_kJ_per_mol": 173, "log10_of_the_prefactor_of_exp(−ΔH/RT)_per_s": 18.7}}, "300 °C": {"log10_of_the_rate_per_s": {"ωB97M-V": 3.0, "PBE0-D3(BJ)": 3.7, "r²SCAN-D4": 3.6, "ωB97M(2)": 2.6}, "spread_across_methods_in_powers_of_ten": 1.1, "in_ωB97M-V": {"set_by": "the products' parting", "ΔH_kJ_per_mol": 172, "log10_of_the_prefactor_of_exp(−ΔH/RT)_per_s": 18.7}}, "400 °C": {"log10_of_the_rate_per_s": {"ωB97M-V": 5.4, "PBE0-D3(BJ)": 6.0, "r²SCAN-D4": 5.9, "ωB97M(2)": 5.1}, "spread_across_methods_in_powers_of_ten": 0.9, "in_ωB97M-V": {"set_by": "the products' parting", "ΔH_kJ_per_mol": 170, "log10_of_the_prefactor_of_exp(−ΔH/RT)_per_s": 18.6}}}, "species": [{"species": "[Sr(acac)2]2", "name": "bis(acetylacetonato)strontium dimer", "formula": "C20H28O8Sr2", "spin": "singlet", "starts_relaxed": {"by the learned potential": 96, "by DFT, until clearly higher": 3}, "in_PBE0-D3(BJ)": {"bonds_to_the_centre": [{"ligand": "acac", "count": 1, "binds": "bridging", "distances_Å": {"Sr–O": [2.42, 2.438, 2.576]}, "sum_of_those_bonds'_orders": 0.34, "ligand's_intrinsic_charge_e": -0.89}, {"ligand": "acac", "count": 2, "binds": "bridging", "distances_Å": {"Sr–O": [2.409, 2.493, 2.582]}, "sum_of_those_bonds'_orders": 0.32, "ligand's_intrinsic_charge_e": -0.9}, {"ligand": "acac", "count": 1, "binds": "by 2 of its 2 possible donor atoms", "distances_Å": {"Sr–O": [2.396, 2.397]}, "sum_of_those_bonds'_orders": 0.28, "ligand's_intrinsic_charge_e": -0.91}], "angles_degrees": {"O–Sr–O": [74, 75, 77, 104, 105, 112, 117, 165, 171]}, "distance_between_the_centres_Å": 3.611, "bond_order_between_the_centres": 0.0, "centre's_charge_e": {"intrinsic": 1.8, "Bader": 1.69}, "dipole_moment_D": 2.52, "highest_filled_level_eV": -6.26, "orbital_gap_eV": 5.18, "zero_point_energy_kJ_per_mol": 1177.2, "entropy_at_298_K_J_per_mol_K": 985, "strongest_harmonic_infrared_bands_[cm⁻¹,km/mol]": [[1449, 441], [1464, 417], [1576, 2418], [1662, 552], [1673, 1822]], "atoms_Å": "Sr 0.000 0.000 0.000; C 1.323 2.883 -1.798; C 0.565 2.002 -2.753; O 0.031 0.962 -2.240; C 0.498 2.365 -4.089; C -0.171 1.651 -5.114; C -0.131 2.217 -6.508; O -0.793 0.582 -4.955; H 1.768 3.749 -2.284; H 2.116 2.304 -1.316; H 0.650 3.231 -1.009; H 1.001 3.278 -4.374; H -1.154 2.381 -6.851; H 0.315 1.477 -7.176; H 0.428 3.148 -6.576; C -3.599 -0.091 1.070; C -3.478 -0.415 -0.395; O -2.290 -0.498 -0.850; C -4.643 -0.612 -1.126; C -4.726 -0.954 -2.496; C -6.095 -1.130 -3.097; O -3.750 -1.123 -3.256; H -3.007 0.797 1.309; H -3.187 -0.920 1.653; H -4.629 0.069 1.382; H -5.576 -0.502 -0.592; H -6.899 -0.998 -2.376; H -6.161 -2.126 -3.539; H -6.217 -0.412 -3.910; Sr -1.345 -0.992 -3.201; C -0.222 3.032 3.619; C 0.425 2.052 2.678; O -0.335 1.497 1.840; C 1.806 1.828 2.798; C 2.569 0.944 2.019; C 4.042 0.831 2.306; O 2.125 0.224 1.085; H -0.713 3.814 3.036; H -1.003 2.518 4.184; H 0.483 3.487 4.312; H 2.328 2.381 3.567; H 4.277 -0.206 2.556; H 4.370 1.480 3.115; H 4.600 1.073 1.399; C 1.846 -3.246 -0.220; C 1.006 -3.039 -1.451; O 0.261 -2.005 -1.448; C 1.090 -3.975 -2.474; C 0.359 -3.959 -3.686; C 0.586 -5.084 -4.660; O -0.467 -3.084 -4.017; H 1.188 -3.428 0.635; H 2.528 -4.089 -0.312; H 2.420 -2.341 -0.002; H 1.772 -4.799 -2.325; H 1.311 -5.816 -4.308; H -0.367 -5.581 -4.854; H 0.925 -4.665 -5.609"}}, {"species": "Sr(acac)2", "name": "bis(acetylacetonato)strontium", "formula": "C10H14O4Sr", "spin": "singlet", "starts_relaxed": {"by the learned potential": 32, "by DFT, until clearly higher": 2}, "in_PBE0-D3(BJ)": {"bonds_to_the_centre": [{"ligand": "acac", "count": 2, "binds": "by 2 of its 2 possible donor atoms", "distances_Å": {"Sr–O": [2.374, 2.375]}, "sum_of_those_bonds'_orders": 0.28, "ligand's_intrinsic_charge_e": -0.92}], "angles_degrees": {"O–Sr–O": [75, 129]}, "centre's_charge_e": {"intrinsic": 1.84, "Bader": 1.71}, "dipole_moment_D": 0.01, "highest_filled_level_eV": -6.33, "orbital_gap_eV": 5.25, "zero_point_energy_kJ_per_mol": 586.7, "entropy_at_298_K_J_per_mol_K": 584, "strongest_harmonic_infrared_bands_[cm⁻¹,km/mol]": [[1451, 527], [1471, 177], [1515, 755], [1564, 760], [1651, 1423]], "atoms_Å": "Sr 0.000 0.000 0.000; C -2.845 2.214 3.022; C -2.164 1.043 2.367; O -1.364 1.317 1.431; C -2.465 -0.246 2.835; C -1.934 -1.452 2.350; C -2.385 -2.736 2.990; O -1.099 -1.561 1.411; H -3.406 2.767 2.265; H -2.085 2.894 3.413; H -3.517 1.921 3.826; H -3.174 -0.317 3.648; H -1.513 -3.265 3.379; H -3.103 -2.583 3.794; H -2.830 -3.376 2.225; C 4.481 0.386 -1.378; C 2.990 0.265 -1.538; O 2.318 0.204 -0.472; C 2.463 0.227 -2.839; C 1.106 0.117 -3.184; C 0.743 0.096 -4.644; O 0.146 0.032 -2.370; H 4.703 1.280 -0.791; H 4.847 -0.469 -0.806; H 5.008 0.437 -2.328; H 3.170 0.289 -3.654; H 0.066 0.927 -4.852; H 1.609 0.163 -5.299; H 0.194 -0.823 -4.860"}}], "notes_on_the_results": {"remarks": ["The dimer is bridged by 3 acac."]}, "run_times": ["search over shapes, conformers and spins, with the learned potential OrbMol-v2, 2 runs (29 to 58 atoms): 210 to 2,195 s each on 4 vCPUs (AMD EPYC).", "PBE0-D3(BJ) relaxations and vibrations, in the DFT code (58 atoms): 131 s on one H200.", "single points in four functionals, with PBE0's charges and bond orders, in the DFT code (58 atoms): 40 s on one H200.", "PBE0-D3(BJ) relaxations and vibrations, in the DFT code (29 atoms): 384 s on 16 vCPUs (AMD EPYC).", "single points in four functionals, with PBE0's charges and bond orders, in the DFT code (29 atoms): 183 s on 16 vCPUs (AMD EPYC).", "PBE0 single points without and with spin–orbit coupling, in the DFT code (58 atoms): 62 s on 32 vCPUs (Intel Xeon).", "PBE0 single points without and with spin–orbit coupling, in the DFT code (29 atoms): 19 s on 16 vCPUs (AMD EPYC)."]}